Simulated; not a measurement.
{"formula": "Tm2Ni2Al", "space_group": "Immm", "property": "electric field gradients and quadrupole couplings", "method": {"name": "r²SCAN", "program": "our DFT code", "known_error": "In our tests on 74 crystals, 83 quadrupole couplings of various elements lay typically 10% from the measured ones, and within 25% four times in five, though small ones can be far off."}, "notes": ["The gradients are for atoms at rest. Vzz is the tensor's principal value of largest size. A coupling is the size of eQVzz/h, for the isotope's tabulated quadrupole moment Q (Stone, IAEA, INDC(NDS)-0833, 2021).", "The gradient at Ni is less sure than the known error says. In our repeats of gradients over 0.3 × 10²¹ V/m² that passed our other checks, our DFT code's and VASP's sizes differed by over a quarter at 17 of 48 sites of Ni and 12 of 44 of Ir, against 4% of all others.", "In our tests on five metals of lanthanides with 4f in the core, each relaxed in both codes, our DFT code's and VASP's gradients at atoms other than the lanthanide and Pt differed by up to a quarter, and small ones and their asymmetries by more.", "Any hyperfine field from the 4f moments of Tm is left out.", "The remaining notes are on the crystal's structure and ground state.", "Tm is calculated as trivalent, with its 4f electrons held in the core, so their moment and levels are left out. Its PAW file is pslibrary's, regenerated with an added f projector that was set by agreement with VASP."], "caution": "Some of these results are doubtful; see the notes after them.", "structure": {"cell": {"a": 4.124, "b": 5.306, "c": 8.128}, "sites": [["Tm", "4i", 0, 0, 0.2976], ["Ni", "4g", 0, 0.267, 0], ["Al", "2b", 0, 0.5, 0.5]], "relaxed_in": "r²SCAN", "starting_structure": "a calculated one from the Materials Project"}, "values": {"sites": {"Tm": {"Vzz_1e21_V_per_m2": null}, "Ni": {"Vzz_1e21_V_per_m2": 4.91, "asymmetry": 0.05, "isotope": "61Ni", "quadrupole_coupling_size_MHz": 19.2, "highest_NQR_line_MHz": 9.62}, "Al": {"Vzz_1e21_V_per_m2": 2.21, "asymmetry": 0.59, "Vzz_axis": "along c", "isotope": "27Al", "quadrupole_coupling_size_MHz": 7.82, "highest_NQR_line_MHz": 2.21}}}, "ground_state": {"method": "r²SCAN", "program": "our DFT code", "energy_above_hull_meV_per_atom": 0, "magnetic_order_without_4f_moments": "none"}, "notes_on_the_results": {"notes": ["In 10²¹ V/m², Vzz comes out as +9.0 (asymmetry 0.49) at Tm. That isn't given as a value, since the 4f electrons are frozen as a round shell, which leaves out their own gradient.", "By Löwdin's projections, Al's p orbital along the axis of Vzz holds 0.88 electrons, and the two across it 0.90 each on average. These counts move charge from anions to cations, so they compare only between sites with like neighbours, and to about 0.03 electron. In our tests an imbalance of under 0.2 electron followed the gradient poorly.", "At Ni, a coarser mesh of k-points may change the gradient by up to a quarter, or by 0.04 × 10²¹ V/m² where it is small."]}, "run_times": {"this_property": ["Our DFT code, r²SCAN single point with electric field gradients (5 atoms, 4,608 k-points): 21 s on 16 vCPUs (Intel Xeon).", "Our DFT code, r²SCAN single point with electric field gradients (5 atoms, 2,048 k-points): 33 s on 4 vCPUs (AMD EPYC).", "Our DFT code, r²SCAN single point (5 atoms, 1,152 k-points): 23 s on 4 vCPUs (AMD EPYC).", "Together these used 9.3 vCPU-minutes."]}}